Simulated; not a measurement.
{"fragment": "AlH2(Me-amd)", "formula": "AlC4H11N2", "abbreviations": {"Me-amd": "N,N'-dimethylacetamidinate, C4H9N2"}, "face": "Ni₂Al₃(10-11)", "about": "Part of a network of reactions for the thermal atomic layer deposition of Ni2Al3 on itself. The slab was cut from the crystal at rev-vdW-DF2's lattice (a = 4.023, c = 4.895 Å), and is 8.5 Å thick, with its lowest 56% of atoms held and Al outermost. In rev-vdW-DF2 it had the lowest surface energy of 27 endings of 9 low-index faces that aren't polar, each in its smallest cell, at chemical potentials midway between those of the film's equilibria with its two neighbouring solids. In rev-vdW-DF2's tests of this slab with Cl, CO and an adatom, a finer k-mesh than the energies' moved an energy of adsorption by up to 0.01 eV (0.9%), a wider cell (where the site was the same) by 0.01 eV (0.9%), and more held layers by 0.04 eV (2.9%), where the percentages are of those energies' mean size.", "method": "Plane-wave PAW DFT. rev-vdW-DF2 made the structures and vibrations, from starts that learned potentials proposed, and r²SCAN+rVV10, optB88-vdW and RPBE are single points on those structures. optB88-vdW is close kin to rev-vdW-DF2, so their agreement shows little, and RPBE has no dispersion, so it binds large fragments too weakly. A star marks what is adsorbed. Each fragment is alone in its cell on a clean face, where a film that grows is crowded and rough. Energies are electronic, with no zero-point energy unless they say so. The slab is Al60Ni30, with its lowest 50 atoms held, in a cell of 1.21 nm² by 25 Å, with a dipole correction. Its k-mesh is 2×2 shifted for structures and 3×3 for energies, which are extrapolated from a Gaussian smearing of 0.2 eV. Each energy had a search for lower electronic states. rev-vdW-DF2's also tested for a magnet, and the other methods have spin only where it found one. Free molecules and solids were relaxed in rev-vdW-DF2 too, in cells and meshes of their own, and each method has one cutoff for them and the slab. Atoms count as bonded within 1.22 times the sum of their covalent radii plus 0.1 Å, and hollows of different stacking aren't told apart. Wavenumbers are with the slab held still, so by the reduced mass the stretch of a bond to one of its atoms is too low, by up to about half where that atom is much the lighter.", "search": "The learned potential PET-MAD relaxed 112 starts, which were made by docking it at random sites. It then tried 96 changes to the lowest. Another learned potential relaxed 144 more starts. DFT relaxed 6 of the proposed structures. Its state came from none of those searches' starts, but from a second search or a saddle's descent.", "known_errors": ["Against 9 binding energies of H, O and small molecules on Ru, Rh and Ir, derived from measurements, the mean absolute error was 0.33 eV (29% of the mean size) in rev-vdW-DF2, 0.49 (43%) in r²SCAN+rVV10, 0.33 (29%) in optB88-vdW and 0.29 (25%) in RPBE. In rev-vdW-DF2, all of them were too strong. RPBE's error is mostly that of NH₃ and two alkanes, which it binds too weakly or not at all. In rev-vdW-DF2, 7 differences between them of over 0.2 eV (0.61 on average) were 25% off, and 100% had the right sign. So rev-vdW-DF2 missed our pass mark (0.2 eV and 25%, with differences under 50% off and 85% right in sign). Trends between faces are barely tested. No measured case had a halogen, a precursor or a large ligand, or was on Mo or a compound.", "In all 26 whole reactions that were checked against tabulated enthalpies (of metal halides, carbonyls and RuO₄), all four methods put the way from the gaseous precursor to the film too far uphill, by a mean 1.6 to 1.9 eV a molecule (47% to 57% of the mean size). Their spread doesn't show this error, and how it's shared among the steps is unknown.", "A random 75 early fragments were searched again, about three times as hard and from another seed. In rev-vdW-DF2 that found a state over 0.1 eV lower (3% of a mean formation energy) in 6 of them, by at most 0.8 eV. The larger ones among them had had about 50 to 65 starts on PET-MAD, where later ones have 112."], "first_starts_that_became_something_else_on_PET-MAD": {"AlH(Me-amd)* + H*": 23}, "adsorption_energy_eV": {"reaction": "AlH2(Me-amd)(g) → AlH2(Me-amd)*", "rev-vdW-DF2": -2.91, "r²SCAN+rVV10": -3.15, "optB88-vdW": -3.01, "RPBE": -1.24, "range": "1.91 eV, 74% of their mean size (0.24 eV without RPBE)", "signs": "agree"}, "formation_energy_eV": {"reaction": "Al(solid) + 4 CH4(g) + 2 NH3(g) → AlH2(Me-amd)* + 5.5 H2(g)", "rev-vdW-DF2": 1.19, "r²SCAN+rVV10": 1.6, "optB88-vdW": 0.83, "RPBE": 3.75, "range": "2.92 eV, 158% of their mean size (0.77 eV without RPBE)", "signs": "agree"}, "desorption": {"about": "Whole, by detailed balance with an ideal gas, assuming that every collision sticks with no barrier, on 15 sites a nm². It may react sooner. The adsorbate's atoms vibrate harmonically on a rigid slab, with imaginary modes and those under 50 cm⁻¹ raised to that, which understates the entropy of what is loosely bound.", "°C": [200, 300, 400], "rev-vdW-DF2_zero_point_change_on_adsorbing_eV": 0.03, "free_energy_of_adsorption_at_10_Pa_eV": {"rev-vdW-DF2": [-1.25, -0.9, -0.55], "r²SCAN+rVV10": [-1.49, -1.14, -0.79], "optB88-vdW": [-1.34, -0.99, -0.65], "RPBE": [0.43, 0.78, 1.13]}, "log10_rate_constant_per_s": {"rev-vdW-DF2": [-9.4, -4.1, -0.3], "r²SCAN+rVV10": [-12.0, -6.2, -2.1], "optB88-vdW": [-10.4, -4.9, -1.0], "RPBE": [8.5, 10.7, 12.2], "range": [20.5, 16.9, 14.3], "range_without_RPBE": [2.6, 2.1, 1.8]}}, "in_rev-vdW-DF2": {"bonded": "Al to 3 Al; N to 1 Al; C to 1 Al; N to 2 Al; H to 1 Al", "bonds_to_the_slab_Å": {"Al1–Al(s)": [2.54, 3.0, 3.0], "N6–Al(s)": [2.0], "C7–Al(s)": [2.08], "N12–Al(s)": [2.02, 2.02], "H17–Al(s)": [1.75]}, "own_bonds_Å": {"Al1–N6": 2.0, "C2–N6": 1.48, "N6–C7": 1.5, "C7–C8": 1.53, "C7–N12": 1.52, "N12–C13": 1.49, "Al1–H17": 1.77, "Al1–H18": 1.6}, "bader_charge_e": "not given, as its basins were doubtful", "work_function_eV": {"clean": 3.87, "with_it": 3.73}, "largest_move_of_a_slab_atom_Å": 0.32, "wavenumbers_cm-1": "123 135 146 182 195 212 234 256 260 266 292 302 305 333 353 430 448 517 529 563 622 692 755 784 957 968 1040 1052 1058 1061 1095 1102 1127 1159 1353 1383 1392 1397 1423 1425 1430 1443 1446 1458 1807 2896 2913 2920 2957 2969 2976 2985 2987 3012", "poses_and_their_eV_above_it_on_the_structures_mesh": [["Al to 3 Al; N to 1 Al; C to 1 Al; N to 2 Al; H to 1 Al", 0.0], ["Al to 1 Al; N to 1 Al (×2); C to 1 Al; H to 1 Al", 0.15], ["Al to 1 Al; N to 1 Al (×2); C to 1 Al; H to 1 Al", 0.22], ["Al to 4 Al; N to 1 Al; C to 2 Al; N to 2 Al; H to 1 Al", 0.54], ["Al to 4 Al and 1 Ni; N to 1 Al; C to 2 Al; N to 2 Al; H to 1 Al (×2)", 0.7], ["Al to 4 Al and 1 Ni; N to 1 Al; C to 1 Al; N to 2 Al; H to 1 Al (×2)", 0.71]], "structure_Å": "Al1 0.00 0.00 2.26; C2 0.60 2.67 2.91; H3 1.56 2.15 3.03; H4 0.10 2.68 3.89; H5 0.82 3.70 2.59; N6 -0.21 1.95 1.88; C7 -1.62 2.44 1.70; C8 -2.51 2.09 2.88; H9 -3.54 2.47 2.72; H10 -2.15 2.50 3.84; H11 -2.59 1.00 3.00; N12 -1.68 3.93 1.39; C13 -1.80 4.84 2.57; H14 -0.97 4.73 3.28; H15 -1.81 5.88 2.21; H16 -2.75 4.67 3.11; H17 -1.51 -0.82 1.82; H18 0.05 -0.19 3.85; Al(s) 0.55 1.94 0.04; Al(s) -1.65 -1.36 0.15; Al(s) 1.20 -0.69 0.13; Al(s) -2.29 1.50 -0.03; Al(s) -3.13 4.24 0.03; Al(s) -0.45 4.69 -0.01"}, "run_times": ["a search for a fragment's poses with the learned potential PET-MAD (108 atoms): 1,201 s on 16 vCPUs (Intel Xeon).", "relaxations with a learned potential, and not DFT (108 atoms): 22 s on one shared H100.", "rev-vdW-DF2 relaxation of a slab, 7 runs (90 to 108 atoms): 31 to 164 s each on 16 vCPUs (AMD EPYC, Intel Xeon).", "rev-vdW-DF2 single point on a slab, with a search for lower electronic states, 3 runs (90 to 108 atoms): 43 to 757 s each on 16 vCPUs (Intel Xeon).", "r²SCAN+rVV10 single point on a slab, with a search for lower electronic states, 2 runs (90 to 108 atoms): 135 to 470 s each on 16 vCPUs (AMD EPYC, Intel Xeon).", "optB88-vdW single point on a slab, with a search for lower electronic states, 2 runs (90 to 108 atoms): 32 to 41 s each on 16 vCPUs (AMD EPYC).", "RPBE single point on a slab, with a search for lower electronic states, 2 runs (90 to 108 atoms): 42 to 43 s each on 16 vCPUs (AMD EPYC).", "rev-vdW-DF2 force constants of an adsorbate by finite differences in the DFT code, 3 runs (108 atoms): 449 to 927 s each on 16 vCPUs (AMD EPYC, Intel Xeon)."]}